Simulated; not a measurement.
{"formula": "YbPtGe2", "space_group": "Immm", "property": "plasma frequency and Fermi velocity", "method": {"name": "r²SCAN", "program": "The DFT code and BoltzTraP2 26.3.1", "known_error": "In our tests on 28 metals, its plasma frequencies missed the measured ones by 13% in the median and were mostly too high, most of all in the magnets Fe and FeSn, at 1.7 and 2.6 times the measured."}, "notes": ["BoltzTraP2 interpolated the bands from 793 irreducible k-points. The sums over the Fermi surface are at 300 K, without spin–orbit coupling. The plasma frequency is Drude's, unscreened. All electrons are taken to have one mean free path λ, which isn't calculated. Correlations that make electrons heavier are left out.", "The remaining notes are on the crystal's structure and ground state.", "r²SCAN binds trivalent Yb too weakly, by about 0.6 eV for each Yb atom beyond its usual error, and divalent YbCl₂ by 0.4, in our tests against measurement. It also puts Yb's filled 4f levels too high, which narrows the gap of a compound of divalent Yb or closes it."], "caution": "The crystal's structure or ground state is in some doubt; see the notes after the results.", "values": {"plasma_frequency_eV": 2.77, "rms_fermi_velocity_1e5_m_per_s": 3.28, "resistivity_times_mean_free_path_1e-16_ohm_m2": 23.0, "lowest_plasma_frequency_eV": 2.03, "highest_plasma_frequency_eV": 3.74, "resistivity_times_mean_free_path_along_best_axis_1e-16_ohm_m2": 13.5, "resistivity_times_mean_free_path_along_worst_axis_1e-16_ohm_m2": 36.2}, "structure": {"cell": {"a": 4.333, "b": 8.785, "c": 16.215}, "sites": [["Yb", "4g", 0, 0.2419, 0], ["Yb", "4i", 0, 0, 0.2023], ["Pt", "8l", 0, 0.2493, 0.3526], ["Ge", "4i", 0, 0, 0.4251], ["Ge", "4j", 0.5, 0, 0.0746], ["Ge", "8l", 0, 0.3503, 0.1997]], "relaxed_in": "r²SCAN", "starting_structure": "a calculated one from the Materials Project"}, "ground_state": {"method": "r²SCAN", "program": "dft", "energy_above_hull_meV_per_atom": 0, "magnetic_order": "none"}, "notes_on_the_results": {"notes": ["The plasma frequency is 3.74 eV along a, 2.21 along c and 2.03 along b, with a root mean square of 2.77. On their own k-mesh, these sums have 0.53 states per eV and atom at the Fermi level.", "The resistivity times λ is 13.5 × 10⁻¹⁶ Ω m² along a, 34.8 along b and 36.2 along c, with a harmonic mean of 23.0.", "The remaining notes are on the crystal's structure and ground state.", "Spin–orbit coupling takes the ground state's density of states at the Fermi level from 0.53 to 1.42 per eV per atom. So large a change may come from a sharp peak, and is then unreliable."]}, "run_times": {"this_property": ["r²SCAN single point with band energies, 10 runs (16 atoms, 135 k-points): from 16 s (bands at 60 k-points) to 56 s (bands at 320 k-points) on 16 vCPUs (AMD EPYC), summing to 5.9 min.", "BoltzTraP2, band interpolation and Boltzmann transport, 4 runs (16 atoms, 34 bands): from 7 s (60 irreducible k-points) to 16 s (793 irreducible k-points) on 4 vCPUs (AMD EPYC), summing to 43 s.", "Together these used 97 vCPU-minutes."]}}